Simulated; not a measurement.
{"formula": "BaAu3Si", "space_group": "R3m", "property": "plasma frequency and Fermi velocity", "method": {"name": "r²SCAN", "program": "The DFT code and BoltzTraP2 26.3.1", "known_error": "In our tests on 28 metals, its plasma frequencies missed the measured ones by 13% in the median and were mostly too high, most of all in the magnets Fe and FeSn, at 1.7 and 2.6 times the measured."}, "notes": ["BoltzTraP2 interpolated the bands from 213 irreducible k-points. The sums over the Fermi surface are at 300 K, without spin–orbit coupling. The plasma frequency is Drude's, unscreened. All electrons are taken to have one mean free path λ, which isn't calculated. Correlations that make electrons heavier are left out."], "values": {"plasma_frequency_eV": 4.73, "rms_fermi_velocity_1e5_m_per_s": 8.47, "resistivity_times_mean_free_path_1e-16_ohm_m2": 19.1, "lowest_plasma_frequency_eV": 4.63, "highest_plasma_frequency_eV": 4.92, "resistivity_times_mean_free_path_along_best_axis_1e-16_ohm_m2": 17.7, "resistivity_times_mean_free_path_along_worst_axis_1e-16_ohm_m2": 20.0}, "structure": {"cell": {"a": 6.799, "c": 8.737}, "sites": [["Ba", "3a", 0, 0, 0], ["Au", "9b", 0.1405, 0.8595, 0.3588], ["Si", "3a", 0, 0, 0.5941]], "relaxed_in": "r²SCAN", "starting_structure": "a calculated one from the Alexandria database"}, "ground_state": {"method": "r²SCAN", "program": "dft", "energy_above_hull_meV_per_atom": 0, "magnetic_order": "none"}, "notes_on_the_results": {"notes": ["The plasma frequency is 4.63 eV in the ab plane and 4.92 along c, with a root mean square of 4.73. On their own k-mesh, these sums have 0.28 states per eV and atom at the Fermi level.", "The resistivity times λ is 20.0 × 10⁻¹⁶ Ω m² in the ab plane and 17.7 along c, with a harmonic mean of 19.1."]}, "run_times": {"this_property": ["r²SCAN single point with band energies, 3 runs (5 atoms, 500 k-points): from 21 s (bands at 88 k-points) to 46 s (bands at 320 k-points) on 4 vCPUs (AMD EPYC), summing to 96 s.", "BoltzTraP2, band interpolation and Boltzmann transport, 2 runs (5 atoms, 3 bands): 9 s (88 irreducible k-points) and 10 s (213 irreducible k-points) on 4 vCPUs (AMD EPYC).", "Together these used 7.7 vCPU-minutes."]}}